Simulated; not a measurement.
{"formula": "CsSr2PuO5", "space_group": "Immm", "property": "magnetic ground state among collinear orders", "method": {"name": "r²SCAN+U (U = 1 eV on Pu)", "program": "dft", "known_error": "Our tests don't give its error for the magnetic order of a compound of Np or Pu, and it can choose the wrong order, or give one to a crystal that really has none."}, "notes": ["The moments are spins alone, and a site's is that within a sphere whose radius is about 0.4 of its atom's shortest bond.", "A label such as O2 counts that element's sites, in the structure's order.", "The values with spin–orbit coupling rest on a further run, with no atom moved and the spins started along c. All the others leave it out. A small change in an actinide's spin doesn't show that the coupling matters little.", "The moments on plutonium are the spins alone, without the orbital moment, which opposes the spin and is usually as large or larger. The real moments on plutonium, and their order, may be quite different, or they may vanish.", "With spin–orbit coupling a gap in r²SCAN+U is usually too narrow, so it needn't be nearer the real one than the gap without."], "caution": "Some of these results are doubtful; see the notes after them.", "structure": {"cell": {"a": 4.364, "b": 6.471, "c": 11.604}, "sites": [["Cs", "2a", 0, 0, 0], ["Sr", "4j", 0.5, 0, 0.276], ["Pu", "2c", 0.5, 0.5, 0], ["O", "2d", 0.5, 0, 0.5], ["O", "8l", 0, 0.2155, 0.3619]], "relaxed_in": "r²SCAN+U (U = 1 eV on Pu)", "starting_structure": "a calculated one from the Alexandria database"}, "values": {"magnetic_order": "antiferromagnetic", "kind_of_order_is_decided_in_this_method": true, "net_moment_μB_per_formula_unit": 0.0, "site_moments_μB": {"Pu": [2.78, -2.78], "O2": [0.05, -0.05]}, "with_spin_orbit": {"sizes_of_spin_moments_μB": {"Pu": 2.57}}, "without_it_on_the_same_k_points": {"sizes_of_spin_moments_μB": {"Pu": 2.78}}, "list_of_orders": [{"order": "the ground state's order (spins opposed in all of the Pu–Pu pairs at 4.37 Å, all at 6.47 Å and half at 6.96 Å)", "energy_meV_per_magnetic_atom": -10.8}, {"order": "spins opposed in all of the Pu–Pu pairs at 4.37 Å, none at 6.47 Å and half at 6.96 Å", "energy_meV_per_magnetic_atom": -10.8}, {"order": "spins opposed in none of the Pu–Pu pairs at 4.37 Å, none at 6.47 Å and all at 6.96 Å", "energy_meV_per_magnetic_atom": -0.3}, {"order": "spins opposed in none of the Pu–Pu pairs at 4.37 Å, all at 6.47 Å and none at 6.96 Å", "energy_meV_per_magnetic_atom": -0.3}, {"order": "parallel spins", "energy_meV_per_magnetic_atom": 0}]}, "ground_state": {"method": "r²SCAN+U", "program": "dft", "energy_above_hull_meV_per_atom": 6}, "notes_on_the_results": {"notes": ["By their coarse meshes of k-points, the list's energies can be several meV off.", "Spins are opposed in all of the Pu–Pu pairs at 4.36 Å. The spins form alternating (110) layers, 3.6 Å apart. The pairs that O bridges at over 140° are Pu–O–Pu at 4.36 Å (180°), all opposed.", "This is the lowest state found from seven collinear starts. The list's distances and energies, per Pu, are from rougher runs with fewer k-points, on the structure relaxed from parallel spins. With the two compared states relaxed and with the full k-points, this state lies 10.7 meV per Pu below parallel spins. The list leaves out further states, from −0.1 up.", "An order of the f orbitals strains the crystal by up to 0.6% and shifts atoms by up to 0.04 Å, which is averaged out in the structure that is given.", "The electrons with a U may settle in several states, and this is the lowest that a search found in this cell. The orbitals with a U have less symmetry than the starting structure, and the atoms were free to follow. A run that starts from free atoms' orbitals, with high parallel spins, ends instead in another insulating state. That lies 13 meV per atom above the lowest state that a search of the orbitals finds, with both on a starting guess that a learned potential had relaxed and DFT hadn't."]}}